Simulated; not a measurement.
{"formula": "K2P", "space_group": "R-3m", "property": "band gap", "method": {"name": "HSE06, without phonons or spin–orbit coupling, but for the values that name the coupling", "program": "dft", "known_error": "In our tests on 27 semiconductors to which it gave under 1 eV, HSE06 missed the measured gap by 0.2 eV on average."}, "notes": ["Coordinates of k are in the reciprocal axes of the conventional cell."], "structure": {"cell": {"a": 5.468, "c": 21.11}, "sites": [["K", "6c", 0, 0, 0.1425], ["K", "6c", 0, 0, 0.298], ["P", "6c", 0, 0, 0.4452]], "relaxed_in": "r²SCAN+rVV10", "starting_structure": "a calculated one from the Alexandria database"}, "values": {"band_gap_eV": 0.69, "gap_type": "indirect", "valence_top_at": "Γ", "conduction_bottom_at": "zone-boundary point k = (0, 0, 1.5)", "least_direct_gap_eV": 0.88, "least_direct_gap_at": "zone-boundary point k = (0, 0, 1.5)", "band_gap_with_spin_orbit_eV": 0.67}, "ground_state": {"method": "r²SCAN+rVV10", "program": "dft", "energy_above_hull_meV_per_atom": 30, "band_gap_eV": 0.36, "magnetic_order": "none"}, "notes_on_the_results": {"notes": ["The gap with spin–orbit coupling is HSE06's, less the 0.02 eV that the coupling takes from the gap in r²SCAN on this structure."]}, "run_times": {"this_property": ["HSE06 single point with band energies (6 atoms, 108 k-points, bands at 2 k-points): 15 s on 16 vCPUs (Intel Xeon).", "r²SCAN single point, 2 runs (6 atoms): 3 s (108 k-points) and 4 s (245 k-points) on 4 vCPUs (Intel Xeon).", "r²SCAN single point with band energies, 2 runs (6 atoms, 196 k-points): 4 s (bands at 14 k-points) and 11 s (bands at 91 k-points) on 4 vCPUs (Intel Xeon).", "r²SCAN+SOC single point with band energies (6 atoms, 108 k-points, with a search for the band edges over many further k-points): 8 s on 16 vCPUs (Intel Xeon).", "Together these used 7.6 vCPU-minutes.", "Of these, the runs added for a study of the band edges with spin–orbit coupling (methods run: r²SCAN, r²SCAN+SOC) used 3.6 vCPU-minutes.", "A calculation may also rest on runs that weren't added for it."]}}